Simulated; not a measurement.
{"formula": "PuNbO4", "space_group": "C2/c", "property": "Bader charges", "method": {"name": "r²SCAN+U (U = 1 eV on Pu), with Bader's analysis of the density", "program": "our DFT code", "known_error": "In our tests on over 100 crystals, our DFT code's and VASP's mean charges of an element differed by 0.01 e in the median, and by about 0.3 e at most, in perchlorates, where our DFT code's match a calculation with all the electrons."}, "notes": ["Sites are numbered by element in the order of the structure's list, and are given only where an element's atoms differ by 0.05 e or more.", "A Bader charge is not an oxidation state: in a salt it's usually smaller, and in an alloy it also counts how the atoms share the space.", "Our own script averages the atoms' charges, and gives any maximum of the density on a bond between two like atoms of a non-metal or metalloid to those atoms.", "The values leave out spin–orbit coupling.", "The remaining notes are on the crystal's structure and ground state.", "With spin–orbit coupling a gap in r²SCAN+U is usually too narrow, so it needn't be nearer the real one than the gap without.", "r²SCAN+U can choose the wrong magnetic order, or give one to a crystal that really has none."], "caution": "The crystal's structure or ground state is in some doubt; see the notes after the results.", "values": {"mean_charges_e": {"Pu": 2.23, "Nb": 2.78, "O": -1.25}, "charges_of_unlike_sites_e": {"O1": -1.22, "O2": -1.28}, "mean_basin_volumes_Å3": {"Pu": 17.1, "Nb": 9.8, "O": 13.2}}, "structure": {"cell": {"a": 7.257, "b": 11.282, "c": 5.162, "beta": 131.18}, "sites": [["Pu", "4e", 0, 0.1307, 0.25], ["Nb", "4e", 0, 0.6042, 0.25], ["O", "8f", 0.1516, 0.2918, 0.6611], ["O", "8f", 0.2377, 0.4688, 0.1936]], "relaxed_in": "r²SCAN+U (U = 1 eV on Pu)", "starting_structure": "a calculated one, made by putting other elements into a structure from the Materials Project or the Crystallography Open Database and relaxing it with the learned potential PET-OMat"}, "ground_state": {"method": "r²SCAN+U", "program": "our DFT code", "energy_above_hull_meV_per_atom": 0, "magnetic_order": "antiferromagnetic"}, "notes_on_the_results": {"notes": ["The remaining notes are on the crystal's structure and ground state.", "The ground state's moments on plutonium are the spins alone, without the orbital moments that spin–orbit coupling brings. The real moments on plutonium, and their order, may be quite different, or they may vanish."]}, "run_times": {"this_property": ["Our DFT code, r²SCAN+U single point with Bader charges (12 atoms, 245 k-points, spin-polarised): 58 s on 16 vCPUs (Intel Xeon)."]}}